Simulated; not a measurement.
{"film": "amorphous In–Ga–Zn oxide (In:Ga:Zn = 2:1:2)", "defect": "an oxygen vacancy", "method": "Plane-wave PAW DFT in VASP 6.6.1, with the potentials In_d, Ga_d_GW, Zn, O and H, at 450 eV, in a periodic amorphous cell of about 72 metal atoms, made self-consistent at the one k-point (¼, ¼, ¼). Each run begins with a rough one in PBEsol, which in a charged cell gives a BRMIX warning, as it starts from neutral atoms. Every run is a single point at a structure that r²SCAN relaxed in our DFT code, in a cell that a learned potential had quenched. A defect's structure is a minimum from a search about one site. It needn't be the lowest there, nor its charge the stable one. The cell has one defect for about 100 O, and a uniform background cancels any charge. Its O are matched to the perfect film's by the least movement, which also names any vacant site, and a distance from the defect is from the nearest of that site and its H. r²SCAN and LAK are meta-GGAs, and HSE06 is a screened hybrid. A quadrupole coupling, as NMR sees it, is C_Q = eQV_zz/h, where V_zz is the largest principal value in size of the electric field gradient at the nucleus, with the atoms at rest and no spin. η is that tensor's asymmetry, from 0 to 1, and near 1 the sign of C_Q means little. Q is 2.85783 for ²H, −25.58 for ¹⁷O, 772 for ¹¹⁵In, 107 for ⁷¹Ga and 122 for ⁶⁷Zn, in mb (Pyykkö, Mol. Phys. 116, 1328, 2018), the last good to 8%. The cores are frozen, so their polarisation is left out. The atoms described are any H, any hydroxyl's O, the nearest metal to any H on metal and, where electrons are trapped, the nearby metal or pair of metals whose spheres gain most s electrons in r²SCAN. Beside an H, those must also match the metals that hold the electrons in our DFT code. If that leaves no O or no metal, the most changed one is added, which is that within 4 Å whose 1s level the defect moves most, up or down. In, Ga and Zn count as bonded to O within 2.65, 2.35 and 2.5 Å, and to H within 2.45, 2.2 and 2.25, and H to O within 1.3.", "film's_making": "The film is modelled by 7 cubic, periodic and stoichiometric cells of 161 atoms, with no surface and no hydrogen of their own. A learned potential cooled each from a melt, at 10 K/ps from 1,900 to 700 K, at no pressure. 1 more of this film's cells was dropped for beginning to crystallise. r²SCAN relaxed the cells to zero pressure, though a cube keeps a shear stress of about 1 GPa, and aged them: it put a vacancy (neutral, and +2) or a proton at each O, or a hydride beside each metal atom, relaxed, undid that and relaxed again, and kept any form that was over 0.04 eV lower with no O–O or metal–metal bond. A wider search can still find lower ones. A sputtered or ALD film isn't made so, and its structure may differ.", "known_errors": "Against PySCF's r²SCAN with all electrons in 11 small molecules, the gradients at In, Ga and Zn were on average 10 to 12% too small with the usual potentials, and 2 to 4% with semicore ones, which free the next s and p shells. With either they were about 4% too small at O, and 3% too large at H. In four cells of amorphous InGaZnO₄, semicore potentials raised In's by 10%, Ga's by 9% and Zn's by 4%. No value here is corrected for that. In five defects' cells with the usual potentials, a cutoff of 600 eV or four k-points moved an element's in r²SCAN by under 1% on average. No larger cell was tried, and no second code has repeated a film.", "lab_check": "Against seven measured couplings of Zn, Ga and O in crystalline oxides and hydroxides, r²SCAN's median miss was 20%, which misses our bar of 15%, LAK's 20% and HSE06's 18%. r²SCAN's were 20 to 26% too small at three Ga, 43% at the one Zn, and up to 17% too large at three O. With semicore potentials, which we tried afterwards, its median miss was 18%. We found none at In or H, or in a film.", "series": "Quadrupole couplings: oxygen vacancies in amorphous In–Ga–Zn oxide (In:Ga:Zn = 2:1:2)", "cell": {"name": "cell 3, site 140", "atoms_with_no_defect": "In28 Ga14 Zn28 O91", "side_Å": 12.62, "film's_density_g/cm³": 6.03}, "charge": "0", "metals_about_the_vacant_site_in_the_perfect_film": "In2Zn2", "atoms_within_4_Å_of_the_defect_or_described_below,_by_their_numbers_in_this_cell,_xyz_in_Å": "the vacant site: 0.00 0.00 0.00; Zn 47: -1.02 -0.34 -1.18; Zn 58: 0.53 -1.59 0.34; In 26: 1.31 1.41 -0.16; O 93: -2.29 0.98 -0.32; In 23: -1.58 1.01 1.81; O 157: 0.11 2.22 1.61; O 130: 2.40 0.54 1.54; O 146: -0.14 -0.41 2.93; O 89: 1.65 -2.15 -1.22; O 145: 0.54 2.29 -1.98; O 77: -0.73 -2.95 1.06; O 92: -2.57 -1.71 -0.96; Ga 30: 1.71 -0.64 2.82; O 122: 1.84 -2.25 1.71; O 152: -1.23 -1.10 -3.09; Zn 69: -1.31 -1.96 2.60; O 124: 3.00 0.97 -1.58; O 113: -2.80 -0.70 2.04; Zn 61: 0.30 -2.31 -2.74; Zn 46: -3.60 -0.62 0.22; Zn 67: 3.27 -0.99 -1.56; O 106: 1.35 -0.06 -3.52; Ga 37: -2.73 2.69 -0.91; Ga 39: 1.93 1.70 -3.06", "about_this_form": ["In r²SCAN this form's highest filled level lies 0.3 to 0.7 eV under the conduction edge. "], "nuclei": [{"nucleus": "¹⁷O of atom 146", "is": "the most changed O within 4 Å", "neighbours_(and_how_many_O_each_metal_has)": "Ga at 1.87 Å (5 O), Zn at 1.97 Å (4 O), In at 2.23 Å (5 O), In at 2.31 Å (6 O)", "from_the_defect_Å": 2.96, "in_the_perfect_film": "Ga at 1.91 Å (5 O), Zn at 1.99 Å (4 O), In at 2.17 Å (5 O), In at 2.30 Å (6 O)", "moved_from_there_Å": 0.08, "in_the_perfect_film_in_r²SCAN": {"C_Q_MHz": -1.92, "η": 0.82}, "C_Q_MHz": {"r²SCAN": -1.72, "LAK": -1.66, "HSE06": -1.83}, "η": {"r²SCAN": 0.78, "LAK": 0.71, "HSE06": 0.86}}, {"nucleus": "⁶⁷Zn of atom 47", "is": "a metal with a share of the trapped electrons", "neighbours": "O at 2.02, 2.07 and 2.08 Å; nearest metal Zn at 2.51 Å", "from_the_defect_Å": 1.6, "in_the_perfect_film": "O at 1.93, 1.95, 2.00 and 2.08 Å; nearest metal Zn at 2.89 Å", "moved_from_there_Å": 0.36, "s_electrons_gained_in_r²SCAN": 0.06, "in_the_perfect_film_in_r²SCAN": {"C_Q_MHz": -25.5, "η": 0.9}, "C_Q_MHz": {"r²SCAN": 18.7, "LAK": 19.7, "HSE06": 19.7}, "η": {"r²SCAN": 0.23, "LAK": 0.24, "HSE06": 0.26}}, {"nucleus": "¹¹⁵In of atom 26", "is": "a metal with a share of the trapped electrons", "neighbours": "O at 2.16, 2.20, 2.25, 2.27 and 2.28 Å; nearest metal Ga at 2.98 Å", "from_the_defect_Å": 1.94, "in_the_perfect_film": "O at 2.16, 2.16, 2.17, 2.21, 2.22 and 2.29 Å; nearest metal Ga at 2.97 Å", "moved_from_there_Å": 0.23, "s_electrons_gained_in_r²SCAN": 0.04, "in_the_perfect_film_in_r²SCAN": {"C_Q_MHz": 134, "η": 0.13}, "C_Q_MHz": {"r²SCAN": -148, "LAK": -142, "HSE06": -156}, "η": {"r²SCAN": 0.26, "LAK": 0.35, "HSE06": 0.29}}], "other_atoms_within_4_Å": {"columns": "the atom (and its neighbours), its distance from the defect in Å, C_Q in MHz in the perfect film in r²SCAN, the same here in r²SCAN, LAK and HSE06, and η here in r²SCAN", "rows": ["Zn 58 (3 O, was 4 O) 1.71 16.6 18.6 19.2 19.0 0.36", "O 93 (InGaZn2) 2.51 -2.51 -2.47 -2.32 -2.63 0.26", "In 23 (6 O) 2.61 192 -234 -234 -245 0.88", "O 157 (In3Zn) 2.74 -2.35 -1.79 -1.67 -1.98 0.35", "O 130 (In2GaZn) 2.91 3.12 -2.63 -2.56 -2.73 1.00", "O 89 (GaZn3) 2.97 2.16 2.29 2.28 2.39 0.80", "O 145 (InGaZn) 3.07 4.62 5.06 4.74 5.29 0.49", "O 77 (InZn3) 3.22 -1.27 1.52 1.48 1.48 0.59", "O 92 (In2Zn2) 3.23 2.37 1.74 1.68 1.84 0.48", "Ga 30 (5 O) 3.36 -12.7 -13.0 -13.2 -13.4 0.66", "O 122 (GaZn3) 3.37 -1.68 -1.97 -1.88 -2.01 0.79", "O 152 (InZn3) 3.50 1.87 -2.35 -2.21 -2.50 0.37", "Zn 69 (4 O) 3.51 19.8 17.3 17.7 17.7 0.75", "O 124 (InGaZn2) 3.52 1.63 1.79 1.68 1.87 0.28", "O 113 (In2Zn2) 3.54 -1.48 -1.09 1.06 -1.14 1.00", "Zn 61 (4 O) 3.60 10.7 9.8 10.0 9.9 0.62", "Zn 46 (4 O) 3.66 -25.9 26.6 26.9 -27.5 1.00", "Zn 67 (4 O) 3.76 8.4 9.0 9.0 9.0 0.70", "O 106 (Ga2Zn) 3.77 3.78 3.99 3.79 4.11 0.36", "Ga 37 (4 O) 3.94 -11.2 -9.1 -9.0 -9.5 0.64", "Ga 39 (5 O) 4.00 -11.0 -8.9 -8.9 -9.2 1.00"]}, "run_times": ["r²SCAN ground state, with core levels and field gradients, in VASP, 2 runs (160 to 161 atoms): 429 to 564 s each on 16 vCPUs (AMD EPYC).", "LAK ground state, with core levels and field gradients, in VASP (160 atoms): 498 s on 16 vCPUs (Intel Xeon).", "HSE06 ground state, with core levels and field gradients, in VASP (160 atoms): 3,324 s on 16 vCPUs (AMD EPYC)."]}